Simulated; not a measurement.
{"formula": "MgPd6P", "space_group": "R-3", "property": "plasma frequency and Fermi velocity", "method": {"name": "r²SCAN", "program": "The DFT code and BoltzTraP2 26.3.1", "known_error": "In our tests on 28 metals, its plasma frequencies missed the measured ones by 13% in the median and were mostly too high, most of all in the magnets Fe and FeSn, at 1.7 and 2.6 times the measured."}, "notes": ["BoltzTraP2 interpolated the bands from 732 irreducible k-points. The sums over the Fermi surface are at 300 K, without spin–orbit coupling. The plasma frequency is Drude's, unscreened. All electrons are taken to have one mean free path λ, which isn't calculated. Correlations that make electrons heavier are left out."], "structure": {"cell": {"a": 7.647, "c": 7.334}, "sites": [["Mg", "3a", 0, 0, 0], ["Pd", "18f", 0.0414, 0.2502, 0.6851], ["P", "3b", 0, 0, 0.5]], "relaxed_in": "r²SCAN", "starting_structure": "a calculated one from the Alexandria database"}, "values": {"plasma_frequency_eV": 4.91, "rms_fermi_velocity_1e5_m_per_s": 5.59, "resistivity_times_mean_free_path_1e-16_ohm_m2": 12.2, "lowest_plasma_frequency_eV": 4.84, "highest_plasma_frequency_eV": 5.04, "resistivity_times_mean_free_path_along_best_axis_1e-16_ohm_m2": 12.1, "resistivity_times_mean_free_path_along_worst_axis_1e-16_ohm_m2": 12.2}, "ground_state": {"method": "r²SCAN", "program": "dft", "energy_above_hull_meV_per_atom": 82, "magnetic_order": "none"}, "notes_on_the_results": {"notes": ["The plasma frequency is 4.84 eV in the ab plane and 5.04 along c, with a root mean square of 4.91. On their own k-mesh, these sums have 0.46 states per eV and atom at the Fermi level.", "The resistivity times λ is 12.2 × 10⁻¹⁶ Ω m² in the ab plane and 12.1 along c, with a harmonic mean of 12.2."]}, "run_times": {"this_property": ["r²SCAN single point with band energies (8 atoms, 325 k-points, bands at 96 k-points): 21 s on 4 vCPUs (Intel Xeon).", "r²SCAN single point with band energies, 4 runs (8 atoms, 325 k-points): from 8 s (bands at 320 k-points) to 26 s (bands at 732 k-points) on 16 vCPUs, summing to 74 s.", "BoltzTraP2, band interpolation and Boltzmann transport, 3 runs (8 atoms, 6 bands): from 7 s (96 irreducible k-points) to 11 s (732 irreducible k-points) on 4 vCPUs (AMD EPYC), summing to 27 s.", "Together these used 23 vCPU-minutes."]}}